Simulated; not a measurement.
{"formula": "RbMnP", "space_group": "P4/nmm", "property": "phonon spectrum", "method": {"name": "harmonic phonons by finite displacements in r²SCAN+rVV10", "program": "The DFT code for the forces and phonopy 4.13 for the interpolation, with our own scripts for the force constants and sums", "known_error": "In our tests of r²SCAN on magnetic insulators, mostly with a U, the highest optical frequency at Γ, without any longitudinal shift, was typically 1% from the measured one and at worst 35% (17 crystals), and the entropy, which lacks the spins' part, up to 22% too low (4)."}, "notes": ["The force constants are from frozen waves at 7 distinct wavevectors, on a superlattice that is at least 11 Å across.", "The LO–TO splitting is from Born charges and ε∞ found by perturbation theory with PBEsol+U, on the crystal as relaxed in PBEsol+U, with a U of 3.9 eV on Mn, so the longitudinal modes and the highest frequency are less sure than the rest.", "The optical frequencies at Γ are without the shift of the longitudinal modes.", "The sums over the modes are given whether or not the crystal survives to each temperature, and leave out anharmonicity, thermal expansion and the spins' part.", "An instability between the calculated wavevectors could be missed, as could a weak one to a uniform strain.", "The Debye temperature is that of a Debye spectrum with the same mean frequency, and can lie far from the usual one, which rests on the sound waves.", "The dispersion's lines are in the reciprocal axes of the conventional cell, and run from Γ up to the wave that doubles the primitive cell. A point with * is interpolated, which is least sure for the lowest branches, and can make a real mode imaginary. At ζ = 0 the longitudinal modes have their shift for that direction.", "The remaining notes are on the crystal's structure and ground state.", "Without a U, the gap in r²SCAN+rVV10 of a compound with moments on an open d shell can be several times too narrow.", "r²SCAN+rVV10 can choose the wrong magnetic order, or give one to a crystal that really has none."], "caution": "The crystal's structure or ground state is in some doubt; see the notes after the results.", "structure": {"origin_choice": 2, "cell": {"a": 4.233, "c": 8.051}, "sites": [["Rb", "2c", 0.25, 0.25, 0.3554], ["Mn", "2a", 0.75, 0.25, 0], ["P", "2c", 0.25, 0.25, 0.8357]], "relaxed_in": "r²SCAN+rVV10", "starting_structure": "a calculated one from the Materials Project"}, "values": {"has_imaginary_modes": false, "highest_frequency_cm-1": 320, "optical_frequencies_at_gamma_cm-1": [80, 80, 101, 101, 102, 121, 157, 157, 166, 256, 267, 267, 271, 271, 291], "highest_longitudinal_frequency_at_gamma_cm-1": 320, "frequencies_at_zone_boundary_cm-1": {"Z": [28, 28, 43, 69, 69, 91, 105, 105, 137, 157, 157, 166, 257, 267, 267, 271, 271, 302], "X": [73, 73, 77, 77, 97, 97, 128, 128, 133, 133, 182, 182, 256, 256, 268, 268, 279, 279], "R": [73, 73, 77, 77, 90, 90, 128, 128, 137, 137, 183, 183, 258, 258, 268, 268, 275, 275], "M": [76, 76, 89, 89, 99, 99, 140, 140, 162, 162, 164, 164, 264, 264, 264, 264, 268, 268], "A": [79, 79, 88, 88, 97, 97, 140, 140, 162, 162, 165, 165, 264, 264, 264, 264, 268, 268]}, "dispersion_cm-1": {"(ζ, 0, 0)": {"ζ = 0": [0, 0, 0, 80, 80, 101, 102, 104, 121, 157, 157, 166, 256, 267, 267, 271, 291, 320], "ζ = 1/8*": [22, 29, 43, 80, 80, 91, 102, 116, 123, 156, 162, 167, 254, 266, 267, 270, 289, 316], "ζ = 1/4*": [48, 54, 77, 78, 80, 84, 105, 127, 127, 151, 171, 172, 250, 267, 268, 269, 282, 305], "ζ = 3/8*": [70, 71, 76, 79, 80, 98, 114, 131, 133, 142, 178, 180, 249, 269, 269, 269, 271, 291], "ζ = 1/2": [73, 73, 77, 77, 97, 97, 128, 128, 133, 133, 182, 182, 256, 256, 268, 268, 279, 279]}, "(ζ, ζ, 0)": {"ζ = 0": [0, 0, 0, 80, 80, 101, 102, 104, 121, 157, 157, 166, 256, 267, 267, 271, 291, 320], "ζ = 1/8*": [32, 40, 59, 77, 83, 87, 104, 120, 124, 160, 162, 168, 253, 266, 267, 270, 288, 313], "ζ = 1/4*": [63, 65, 77, 79, 90, 97, 115, 125, 142, 163, 169, 170, 246, 263, 265, 267, 283, 297], "ζ = 3/8*": [74, 74, 83, 88, 97, 103, 130, 130, 162, 163, 167, 169, 250, 261, 264, 265, 276, 281], "ζ = 1/2": [76, 76, 89, 89, 99, 99, 140, 140, 162, 162, 164, 164, 264, 264, 264, 264, 268, 268]}, "(0, 0, ζ)": {"ζ = 0": [0, 0, 0, 80, 80, 101, 101, 102, 138, 157, 157, 166, 256, 267, 267, 271, 271, 307], "ζ = 1/8*": [10, 10, 15, 78, 78, 100, 102, 102, 138, 157, 157, 166, 256, 267, 267, 271, 271, 306], "ζ = 1/4*": [18, 18, 28, 75, 75, 97, 104, 104, 138, 157, 157, 166, 257, 267, 267, 271, 271, 304], "ζ = 3/8*": [25, 25, 39, 71, 71, 93, 105, 105, 137, 157, 157, 166, 257, 267, 267, 271, 271, 303], "ζ = 1/2": [28, 28, 43, 69, 69, 91, 105, 105, 137, 157, 157, 166, 257, 267, 267, 271, 271, 302]}}, "density_of_states": {"bin_width_cm-1": 20, "percent_of_modes": [0, 1, 3, 15, 13, 6, 11, 6, 12, 1, 0, 0, 7, 19, 6, 1]}, "mean_frequency_cm-1": 165, "mean_frequency_by_element_cm-1": {"Rb": 86, "Mn": 170, "P": 238}, "debye_temperature_of_the_mean_frequency_K": 316, "widest_gap_cm-1": 60, "branch_groups": [{"branches": 12, "range_cm-1": [0, 183], "kinetic_energy_percent": {"Rb": 50, "Mn": 40, "P": 11}}, {"branches": 6, "range_cm-1": [243, 320], "kinetic_energy_percent": {"P": 79, "Mn": 21}}], "zero_point_energy_meV_per_atom": 30.6, "vibrational_free_energy_meV_per_atom": {"50 K": 30, "100 K": 26, "200 K": 5, "298 K": -26, "600 K": -164, "1000 K": -407}, "vibrational_entropy_J_per_K_mol_atoms": {"50 K": 4.2, "100 K": 12.5, "200 K": 25.9, "298 K": 34.9, "600 K": 51.8, "1000 K": 64.4}, "isochoric_heat_capacity_J_per_K_mol_atoms": {"50 K": 8.1, "100 K": 16.0, "200 K": 21.8, "298 K": 23.4, "600 K": 24.5, "1000 K": 24.8}, "isochoric_specific_heat_at_298_K_J_per_g_K": 0.41, "mean_on_site_force_constant_N_per_m": {"Rb": 41, "Mn": 106, "P": 110}, "rms_displacement_along_one_axis_at_298_K_Å": {"Rb": 0.123, "Mn": 0.097, "P": 0.098}, "rms_displacement_along_one_axis_at_0_K_Å": {"Rb": 0.05, "Mn": 0.046, "P": 0.052}, "rms_displacement_by_axis_at_298_K_Å": {"Rb": {"c": 0.122, "perpendicular to c": 0.124}, "Mn": {"c": 0.109, "perpendicular to c": 0.09}, "P": {"c": 0.11, "perpendicular to c": 0.091}}}, "ground_state": {"method": "r²SCAN+rVV10", "program": "dft", "energy_above_hull_meV_per_atom": 0, "magnetic_order": "antiferromagnetic"}, "notes_on_the_results": {"notes": ["The zone's boundary is listed only where a wave doubles the cell. The softest mode there has 41% of its kinetic energy on Rb, 38% on Mn and 21% on P, and moves the atoms mostly perpendicular to c.", "The forces are those of its calculated antiferromagnetic order at 0 K.", "The remaining notes are on the crystal's structure and ground state.", "The crystal's relaxation moved far from the starting structure.", "The crystal's strongest bonds, judged by their lengths, formed layers before its relaxation, and now form a three-dimensional network."]}, "run_times": {"this_property": ["r²SCAN+rVV10 single point (12 atoms, 72 k-points, spin-polarised): 20 s on 4 vCPUs (AMD EPYC).", "r²SCAN+rVV10 single point, 25 runs (spin-polarised): from 12 s (12 atoms, 72 k-points) to 43 s (48 atoms, 18 k-points) on 16 vCPUs (AMD EPYC), summing to 10 min.", "PBEsol+U single point, 2 runs (12 atoms, spin-polarised): 5 s (32 k-points) and 10 s (144 k-points) on 4 vCPUs (AMD EPYC).", "PBEsol+U relaxation (12 atoms, 32 k-points, spin-polarised, 5 steps): 8 s on 4 vCPUs (AMD EPYC).", "PBEsol+U single point with band energies (12 atoms, 144 k-points, bands at 42 k-points, spin-polarised): 12 s on 16 vCPUs (AMD EPYC).", "PBEsol+U single point with band energies (12 atoms, 144 k-points, bands at 3 k-points, spin-polarised): 12 s on 4 vCPUs (AMD EPYC).", "PBEsol+U DFPT permittivity and Born charges with their ground state (12 atoms, 72 k-points, 243-point k-mesh for the density and further k-points of its own for the field's response, spin-polarised): 64 s on 16 vCPUs (AMD EPYC).", "phonopy, phonon spectrum and thermal properties from given force constants (6 atoms): 2 s on 4 vCPUs (AMD EPYC).", "phonopy, phonon density of states from given force constants (6 atoms): 3 s on 4 vCPUs (AMD EPYC).", "phonopy, phonon dispersion from given force constants (6 atoms): 2 s on 4 vCPUs (AMD EPYC).", "Together these used 3.2 vCPU-hours."]}}